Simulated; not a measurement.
{"formula": "La7CoPt4", "space_group": "Cm", "property": "Bader charges", "method": {"name": "r²SCAN, with Bader's analysis of the density", "program": "our DFT code", "known_error": "In our tests on over 100 crystals, our DFT code's and VASP's mean charges of an element differed by 0.01 e in the median, and by about 0.3 e at most, in perchlorates, where our DFT code's match a calculation with all the electrons."}, "notes": ["Sites are numbered by element in the order of the structure's list, and are given only where an element's atoms differ by 0.05 e or more.", "A Bader charge is not an oxidation state: in a salt it's usually smaller, and in an alloy it also counts how the atoms share the space.", "Our own script averages the atoms' charges, and gives any maximum of the density on a bond between two like atoms of a non-metal or metalloid to those atoms.", "Electrons between the atoms, as in an electride, count as an atom's unless the density has a maximum there.", "The values leave out spin–orbit coupling.", "The remaining notes are on the crystal's structure and ground state.", "r²SCAN puts the magnetic metals Cr, Fe and Co too low in energy beside many of their compounds, so one that has been made can seem unstable, most of all where that element is among its competing phases."], "structure": {"cell": {"a": 13.845, "b": 4.106, "c": 12.607, "beta": 105.44}, "sites": [["La", "2a", 0, 0, 0], ["La", "2a", 0.0696, 0, 0.3086], ["La", "2a", 0.2239, 0, 0.8721], ["La", "2a", 0.3819, 0, 0.4147], ["La", "2a", 0.4733, 0, 0.7301], ["La", "2a", 0.687, 0, 0.5814], ["La", "2a", 0.7655, 0, 0.1395], ["Co", "2a", 0.6175, 0, 0.9359], ["Pt", "2a", 0.0313, 0, 0.5452], ["Pt", "2a", 0.4232, 0, 0.1761], ["Pt", "2a", 0.7258, 0, 0.361], ["Pt", "2a", 0.8438, 0, 0.7917]], "relaxed_in": "r²SCAN", "starting_structure": "a calculated one from the Alexandria database"}, "values": {"mean_charges_e": {"La": 1.29, "Co": -1.55, "Pt": -1.87}, "charges_of_unlike_sites_e": {"La1": 1.21, "La2": 1.38, "La3": 1.19, "La4": 1.39, "La5": 1.28, "La6": 1.35, "La7": 1.24, "Pt1": -1.98, "Pt2": -1.92, "Pt3": -1.82, "Pt4": -1.78}, "mean_basin_volumes_Å3": {"La": 25.6, "Co": 26.2, "Pt": 35.1}}, "ground_state": {"method": "r²SCAN", "program": "our DFT code", "energy_above_hull_meV_per_atom": 57, "magnetic_order": "none"}, "run_times": {"this_property": ["Our DFT code, r²SCAN single point with Bader charges (12 atoms, 288 k-points): 45 s on 16 vCPUs (AMD EPYC)."]}}